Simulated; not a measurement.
{"formula": "LiCuV4O12", "space_group": "C2", "property": "effective masses", "method": {"name": "r²SCAN without spin–orbit coupling or phonons, as the bare bands' conductivity masses, averaged over each edge's carriers at 300 K", "program": "The DFT code and BoltzTraP2 26.3.1"}, "notes": ["A carrier's mass is the harmonic mean over directions.", "The distance to the next band is the least at one k-point, among the states within 0.1 eV of the edge.", "A density-of-states mass is that of one band with both spins which would hold as many carriers.", "The moments are held in their order, which a real crystal may have lost at 300 K. Another order, even of nearly the same energy, can halve or double a heavy mass.", "Coordinates of k are in the reciprocal axes of the conventional cell.", "The remaining notes are on the crystal's structure and ground state.", "r²SCAN can choose the wrong magnetic order, or give one to a crystal that really has none."], "caution": "Some of these results are doubtful; see the notes after them.", "values": {"electron_mass_mₑ": 6.1, "electron_masses_by_direction_mₑ": {"along b": 3.4, "at 3° from a": 8.6, "at 3° from the normal to the ab plane": 12}, "electron_density_of_states_mass_mₑ": 3.4, "effective_density_of_conduction_states_at_300_K_per_cm3": 1.6e+20, "conduction_bottom_at": "zone-boundary point k = (1, 0, 0)", "distance_to_the_next_conduction_band_of_its_spin_eV": 0.03, "distance_to_the_conduction_bottom_of_the_other_spin_eV": 2.15, "hole_mass_mₑ": 3.3, "hole_masses_by_direction_mₑ": {"at 20° from the normal to the bc plane": 2.1, "along b": 3.0, "at 20° from c": 9.4}, "hole_density_of_states_mass_mₑ": 2.3, "effective_density_of_valence_states_at_300_K_per_cm3": 8.6e+19, "valence_top_at": "Γ", "distance_to_the_next_valence_band_of_its_spin_eV": 0.14, "distance_to_the_valence_top_of_the_other_spin_eV": 0.14}, "structure": {"cell": {"a": 9.827, "b": 8.709, "c": 5.803, "beta": 110.37}, "sites": [["Li", "2a", 0, -0.0001, 0], ["Cu", "2b", 0, 0.1694, 0.5], ["V", "4c", 0.2016, 0.4981, 0.4893], ["V", "4c", 0.2107, 0.6807, 1.0049], ["O", "4c", 0.1072, 0.167, 0.8565], ["O", "4c", 0.1171, 0.0017, 0.428], ["O", "4c", 0.133, 0.5818, 0.1972], ["O", "4c", 0.1418, 0.3174, 0.4686], ["O", "4c", 0.1481, 0.605, 0.6998], ["O", "4c", 0.16, 0.8578, 0.9965]], "relaxed_in": "r²SCAN", "starting_structure": "a calculated one from the Materials Project"}, "ground_state": {"method": "r²SCAN", "program": "dft", "energy_above_hull_meV_per_atom": 47, "magnetic_order": "ferromagnetic", "kind_of_order_is_decided_in_this_method": false}, "notes_on_the_results": {"notes": ["The gap of these bands, 0.92 eV, is well under HSE06's, 2.08, but HSE06 can overstate the gaps of such compounds, so either may be the nearer.", "The remaining notes are on the crystal's structure and ground state.", "Learned potentials relaxed some other structures of this formula and put them higher, and DFT didn't calculate them, so one may still be lower.", "The magnetic order is undecided, since the lowest states are too close to rank with confidence.", "The gap depends on the order: in r²SCAN and on the same k-points, another state, with opposed spins and no net moment, has a gap that is 0.10 eV wider.", "Without a U, the gap in r²SCAN of a compound with moments on an open d shell can be several times too narrow."], "on_the_method": {"known_error": "We have no test on magnets or on bands as narrow as its electrons' and holes', whose masses depend strongly on the functional, and whose real carriers often hop as small polarons."}}, "run_times": {"this_property": ["r²SCAN single point with band energies, 4 runs (18 atoms, 216 k-points, spin-polarised): from 17 s (bands at 72 k-points) to 2.0 min (bands at 320 k-points) on 16 vCPUs, summing to 5.2 min.", "BoltzTraP2, band interpolation and Boltzmann transport (18 atoms, 11 bands, 332 irreducible k-points): 6 s on 4 vCPUs (Intel Xeon).", "Together these used 84 vCPU-minutes."]}}